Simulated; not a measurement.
{"formula": "MgSiAsP", "space_group": "I2_12_12_1", "property": "point defect", "of": {"defect": "Al on Mg's site"}, "method": {"name": "r²SCAN supercell at one k-point, searched from several starting structures in PBEsol, corrected for its size, and set against HSE06's band edges", "program": "VASP 6.6.1, with our DFT code for the band edges and the permittivity, and pydefect 0.10.1 for the correction"}, "notes": ["Charges from +1 to −1 were calculated, in a supercell of 48 atoms whose images lie 10.6 Å apart. There, at one mean-value k-point, away from Γ, VASP relaxed eleven defect structures with PBEsol, and then, with r²SCAN, the best at each charge that the defect held. A relaxation stops, often at its first step in the second functional, once it is predicted to gain under 4 meV more in the first or 8 meV in the second, and that gain is counted. One that runs out of steps may have up to 50 meV left. The size correction (after Kumagai and Oba) uses a static permittivity of 10.3 to 10.7 by axis.", "Only the nearest neighbours are listed, so longer bonds may be left out.", "The remaining notes are on the crystal's structure and ground state.", "The gap in r²SCAN is typically 20 to 30% too narrow, by our tests."], "caution": "Some of these results are doubtful; see the notes after them.", "structure": {"cell": {"a": 5.78, "b": 5.853, "c": 10.44}, "sites": [["Mg", "4c", 0, 0.25, 0.1172], ["Si", "4c", 0, 0.25, 0.621], ["As", "4a", 0.2838, 0, 0.25], ["P", "4b", 0.25, 0.5452, 0]], "relaxed_in": "r²SCAN", "starting_structure": "a calculated one, made by putting other elements into a structure from the Materials Project or the Crystallography Open Database and relaxing it with the learned potential PET-OMat"}, "values": {"host_band_gap_eV": 1.89, "stable_charges": [1, 0], "transition_levels": [{"charges": "+1/0", "above_valence_band_eV": 1.85, "below_conduction_band_eV": 0.04, "kind": "shallow donor"}], "formation_energy_with_fermi_level_at_valence_band_top_eV": {"+1": -0.61, "0": 1.23}, "formation_energy_with_fermi_level_in_mid_gap_eV": 0.33, "growth_for_these_energies": {"favours_the_defect": "most", "chemical_potentials_from_elements_at_0_K_eV": {"Al": -1.03, "Mg": -1.19}, "in_equilibrium_with": ["solid MgSiAs₂ from the Materials Project", "solid MgSiP₂ from the Materials Project", "solid AlP from the Materials Project", "solid SiAs (structure by analogy)"]}}, "ground_state": {"method": "r²SCAN", "program": "our DFT code", "energy_above_hull_meV_per_atom": 5, "magnetic_order": "none"}, "notes_on_the_results": {"notes": ["Aligned by the mean electrostatic potential, HSE06's valence-band top lies 0.27 eV below r²SCAN's, and its conduction-band bottom 0.06 eV above r²SCAN's, whose gap is 1.56 eV with the supercell's settings. Unless it is said below, a deep level stays put while those edges move, so its depth changes by that edge's shift.", "The level (+1/0) is shallow: no deeper state of its electron was found by a search that began in PBEsol, and a hydrogen-like model with a calculated band mass of 0.35 free-electron masses binds it by roughly 0.044 eV.", "At a charge of +1, it has 2 P at 2.46 Å and 2 As at 2.50 Å, where Mg had 2 P at 2.56 Å and 2 As at 2.60 Å.", "These energies put the crystal 5 meV per atom above its competing phases of other formulas, which is within the functional's error, so it is taken as level with them, which narrows the chemical potentials' range or fixes them.", "At a charge of −1 the extra electrons spread widely from each of the search's usual starting structures that settled in PBEsol, whose conduction band lies too low. So four distorted starting structures were relaxed again at a k-point where that band lies 0.33 eV higher. The lowest structure that kept those electrons localised was relaxed in r²SCAN at the usual k-point, and kept them there too.", "With the Fermi level at the valence-band top, the formation energy is 4.23 eV at a charge of −1. By these runs that charge is never stable, and in a larger cell the defect may not keep it.", "With the Fermi level less than 0.61 eV above the valence-band top its energy is below zero, so it would form until it had pushed the Fermi level back."], "on_the_method": {"known_error": "Twenty donors' levels were 0.15 eV from measured ones on average, but the seven deeper than 0.1 eV were 0.4 off and the worst 1.4; formation energies were 0.5 eV off for Schottky and Frenkel pairs, nearly all in halides, and a like calculation of neutral oxygen vacancies was 0.8 eV off."}}, "run_times": {"this_property": ["Our DFT code, r²SCAN single point (8 atoms, 72 k-points): 10 s on 4 vCPUs (AMD EPYC).", "Our DFT code, HSE06 single point with band energies (8 atoms, 4×4×4 k-mesh, bands at 3 k-points): 42 s on 16 vCPUs (AMD EPYC).", "Our DFT code, r²SCAN single point with band energies (8 atoms, 5×5×5 k-mesh, bands at 4 k-points): 11 s on 4 vCPUs (AMD EPYC).", "Our DFT code, r²SCAN DFPT Γ-point phonons, permittivity and Born charges with their ground state (8 atoms, 96 k-points, further k-points of its own for the field's response): 31 s on 16 vCPUs (AMD EPYC).", "pydefect, finite-size charge corrections, 11 runs: 1 to 3 s each on 4 vCPUs (AMD EPYC), summing to 23 s.", "Its runs, timed or not, include those on the perfect crystal, and any on an element, but not those behind its hull of competing phases."]}}